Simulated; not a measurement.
{"formula": "C10H12AgN7O3", "space_group": "P-1", "property": "electric field gradients and quadrupole couplings", "method": {"name": "r²SCAN+rVV10", "program": "dft", "known_error": "In our tests on 74 crystals, 83 quadrupole couplings of various elements lay typically 10% from the measured ones, and within 25% four times in five, though small ones can be far off."}, "notes": ["The gradients are for atoms at rest. Vzz is the tensor's principal value of largest size. A coupling is the size of eQVzz/h, for the isotope's tabulated quadrupole moment Q (Stone, IAEA, INDC(NDS)-0833, 2021). A site's number counts its element's sites in the structure's order.", "Our tests had no ²H, and no ¹⁴N in a molecule. Where water or a CH₃, NH₃ or NH₄ group turns, a measured coupling is an average, and can be far smaller.", "The remaining notes are on the crystal's structure and ground state.", "r²SCAN+rVV10 puts Cu's and Ag's filled d levels too high, so such a compound's gap is typically 0.6 to 1.1 eV too narrow, and can close."], "caution": "Some of these results are doubtful; see the notes after them.", "values": {"sites": {"Ag": {"Vzz_1e21_V_per_m2": -20.2, "asymmetry": 0.39}, "C1": {"Vzz_1e21_V_per_m2": 1.85, "asymmetry": 0.23}, "C2": {"Vzz_1e21_V_per_m2": 4.34, "asymmetry": 0.51}, "C3": {"Vzz_1e21_V_per_m2": 2.08, "asymmetry": 0.34}, "C4": {"Vzz_1e21_V_per_m2": 3.84, "asymmetry": 0.71}, "C5": {"Vzz_1e21_V_per_m2": 3.74, "asymmetry": 0.72}, "C6": {"Vzz_1e21_V_per_m2": 3.07, "asymmetry": 0.26}, "C7": {"Vzz_1e21_V_per_m2": 2.1, "asymmetry": 0.3}, "C8": {"Vzz_1e21_V_per_m2": 3.08, "asymmetry": 0.44}, "C9": {"Vzz_1e21_V_per_m2": 2.11, "asymmetry": 0.1}, "C10": {"Vzz_1e21_V_per_m2": 4.23, "asymmetry": 0.55}, "O1": {"Vzz_1e21_V_per_m2": 21.9, "asymmetry": 0.78, "isotope": "17O", "quadrupole_coupling_size_MHz": 13.5, "highest_NQR_line_MHz": 3.72}, "O2": {"Vzz_1e21_V_per_m2": 21.7, "asymmetry": 0.76, "isotope": "17O", "quadrupole_coupling_size_MHz": 13.5, "highest_NQR_line_MHz": 3.7}, "O3": {"Vzz_1e21_V_per_m2": -21.0, "asymmetry": 0.99, "isotope": "17O", "quadrupole_coupling_size_MHz": 13.0, "highest_NQR_line_MHz": 3.45}, "N1": {"Vzz_1e21_V_per_m2": -4.83, "asymmetry": 0.61, "Vzz_axis": "at 55° to its shortest bond (to C)", "isotope": "14N", "quadrupole_coupling_size_MHz": 2.39, "highest_NQR_line_MHz": 2.15}, "N2": {"Vzz_1e21_V_per_m2": -8.35, "asymmetry": 0.08, "Vzz_axis": "at 55° to its shortest bond (to C)", "isotope": "14N", "quadrupole_coupling_size_MHz": 4.12, "highest_NQR_line_MHz": 3.18}, "N3": {"Vzz_1e21_V_per_m2": 0.42, "asymmetry": 0.74, "Vzz_axis": "at 83° to its shortest bond (to O)", "isotope": "14N", "quadrupole_coupling_size_MHz": 0.206, "highest_NQR_line_MHz": 0.193}, "N4": {"Vzz_1e21_V_per_m2": -8.7, "asymmetry": 0.23, "Vzz_axis": "at 85° to the line to its nearest atom, an H", "isotope": "14N", "quadrupole_coupling_size_MHz": 4.3, "highest_NQR_line_MHz": 3.47}, "N5": {"Vzz_1e21_V_per_m2": -5.11, "asymmetry": 0.5, "Vzz_axis": "at 55° to its shortest bond (to C)", "isotope": "14N", "quadrupole_coupling_size_MHz": 2.52, "highest_NQR_line_MHz": 2.21}, "N6": {"Vzz_1e21_V_per_m2": -8.9, "asymmetry": 0.19, "Vzz_axis": "at 87° to the line to its nearest atom, an H", "isotope": "14N", "quadrupole_coupling_size_MHz": 4.4, "highest_NQR_line_MHz": 3.51}, "N7": {"Vzz_1e21_V_per_m2": -8.47, "asymmetry": 0.07, "Vzz_axis": "at 55° to its shortest bond (to C)", "isotope": "14N", "quadrupole_coupling_size_MHz": 4.18, "highest_NQR_line_MHz": 3.21}, "H1": {"Vzz_1e21_V_per_m2": 2.68, "asymmetry": 0.07, "isotope": "2H", "quadrupole_coupling_size_MHz": 0.185, "highest_NQR_line_MHz": 0.142}, "H2": {"Vzz_1e21_V_per_m2": 2.97, "asymmetry": 0.07, "isotope": "2H", "quadrupole_coupling_size_MHz": 0.205, "highest_NQR_line_MHz": 0.158}, "H3": {"Vzz_1e21_V_per_m2": 3.22, "asymmetry": 0.22, "isotope": "2H", "quadrupole_coupling_size_MHz": 0.222, "highest_NQR_line_MHz": 0.179}, "H4": {"Vzz_1e21_V_per_m2": 2.77, "asymmetry": 0.08, "isotope": "2H", "quadrupole_coupling_size_MHz": 0.191, "highest_NQR_line_MHz": 0.147}, "H5": {"Vzz_1e21_V_per_m2": 2.72, "asymmetry": 0.06, "isotope": "2H", "quadrupole_coupling_size_MHz": 0.188, "highest_NQR_line_MHz": 0.144}, "H6": {"Vzz_1e21_V_per_m2": 3.51, "asymmetry": 0.19, "isotope": "2H", "quadrupole_coupling_size_MHz": 0.243, "highest_NQR_line_MHz": 0.193}, "H7": {"Vzz_1e21_V_per_m2": 2.67, "asymmetry": 0.04, "isotope": "2H", "quadrupole_coupling_size_MHz": 0.184, "highest_NQR_line_MHz": 0.14}, "H8": {"Vzz_1e21_V_per_m2": 2.59, "asymmetry": 0.05, "isotope": "2H", "quadrupole_coupling_size_MHz": 0.179, "highest_NQR_line_MHz": 0.136}, "H9": {"Vzz_1e21_V_per_m2": 2.74, "asymmetry": 0.06, "isotope": "2H", "quadrupole_coupling_size_MHz": 0.189, "highest_NQR_line_MHz": 0.145}, "H10": {"Vzz_1e21_V_per_m2": 2.69, "asymmetry": 0.06, "isotope": "2H", "quadrupole_coupling_size_MHz": 0.186, "highest_NQR_line_MHz": 0.142}, "H11": {"Vzz_1e21_V_per_m2": 2.94, "asymmetry": 0.09, "isotope": "2H", "quadrupole_coupling_size_MHz": 0.203, "highest_NQR_line_MHz": 0.157}, "H12": {"Vzz_1e21_V_per_m2": 2.65, "asymmetry": 0.07, "isotope": "2H", "quadrupole_coupling_size_MHz": 0.183, "highest_NQR_line_MHz": 0.141}}}, "structure": {"cell": {"a": 8.719, "b": 9.079, "c": 9.661, "alpha": 69.99, "beta": 84.59, "gamma": 61.75}, "sites": [["Ag", "2i", 0.1706, 0.2229, 0.0902], ["C", "2i", 0.0785, 0.2442, 0.5354], ["C", "2i", 0.0752, 0.7683, 0.4383], ["C", "2i", 0.0794, 0.8012, 0.6612], ["C", "2i", 0.1508, 0.2248, 0.4051], ["C", "2i", 0.3224, 0.3524, 0.8053], ["C", "2i", 0.3416, 0.7853, 0.7485], ["C", "2i", 0.3774, 0.0657, 0.8499], ["C", "2i", 0.4204, 0.7677, 0.8905], ["C", "2i", 0.434, 0.3418, 0.6932], ["C", "2i", 0.4774, 0.8216, 0.3277], ["O", "2i", 0.0962, 0.7849, 0.0773], ["O", "2i", 0.1353, 0.5399, 0.0538], ["O", "2i", 0.2684, 0.5293, 0.2391], ["N", "2i", 0.0742, 0.2017, 0.3063], ["N", "2i", 0.1548, 0.7901, 0.5347], ["N", "2i", 0.1675, 0.6168, 0.1254], ["N", "2i", 0.1632, 0.8143, 0.7623], ["N", "2i", 0.2947, 0.2158, 0.8857], ["N", "2i", 0.3426, 0.9312, 0.9238], ["N", "2i", 0.4951, 0.0412, 0.7482], ["H", "2i", 0.1368, 0.7598, 0.3363], ["H", "2i", 0.1395, 0.2663, 0.6132], ["H", "2i", 0.1101, 0.8186, 0.8603], ["H", "2i", 0.2725, 0.2285, 0.376], ["H", "2i", 0.255, 0.4703, 0.8368], ["H", "2i", 0.2414, 0.955, 0.9887], ["H", "2i", 0.3466, 0.8947, 0.6576], ["H", "2i", 0.379, 0.8435, 0.4073], ["H", "2i", 0.4075, 0.6668, 0.9851], ["H", "2i", 0.4223, 0.6638, 0.7228], ["H", "2i", 0.4558, 0.4529, 0.6294], ["H", "2i", 0.4403, 0.2762, 0.1202]], "relaxed_in": "r²SCAN+rVV10", "starting_structure": "a measured one from the Crystallography Open Database"}, "ground_state": {"method": "r²SCAN+rVV10", "program": "dft", "energy_above_hull_meV_per_atom": 317, "magnetic_order": "none"}, "notes_on_the_results": {"notes": ["By Löwdin's projections, N4's p orbital along the axis of Vzz holds 1.64 electrons, and the two across it 1.22 each on average; N6's p orbital along the axis of Vzz holds 1.64 electrons, and the two across it 1.22 each on average; N7's p orbital along the axis of Vzz holds 1.60 electrons, and the two across it 1.18 each on average. These counts move charge from anions to cations, so they compare only between sites with like neighbours, and to about 0.03 electron. In our tests such counts followed large changes of a gradient, but not always those of about 10%.", "Where the asymmetry is near 1, Vzz's sign and axis say little.", "The remaining notes are on the crystal's structure and ground state.", "Its volume ends 6% smaller than in the measured structure from which it began. The calculation leaves out thermal and zero-point expansion."]}, "run_times": {"this_property": ["r²SCAN+rVV10 single point with electric field gradients (66 atoms, 64 k-points): 37 s on 16 vCPUs (Intel Xeon).", "r²SCAN+rVV10 single point (66 atoms, 64 k-points): 41 s on 16 vCPUs (AMD EPYC).", "Together these used 21 vCPU-minutes."]}}